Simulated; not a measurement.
{"formula": "Sr2FeSnO6", "space_group": "Fm-3m", "property": "relaxed structure and formation energy", "method": {"name": "r²SCAN+U (U = 2.5 eV on Fe)", "program": "dft", "known_error": "On oxides and halides with a U in our tests, it missed measured formation enthalpies by 0.03 eV per atom and volumes by 1% on average. Its competing phases and elements may have used one too. Put on one zero, their energies agreed within 0.13 meV per atom in nine of ten, but about one magnetic run in fifty ended in another state."}, "notes": ["A learned potential took the relaxation's first steps, and DFT finished it. No distortion of lower symmetry was looked for, except any that an order of spins or orbitals brings, so the crystal may be unstable against one.", "The values with spin–orbit coupling rest on a further run, with no atom moved and the spins started along c. All the others leave it out.", "The hull is built from a list of measured and predicted phases of these elements, in the same method. Most of those were relaxed by a learned potential and then loosely by DFT, which in a few left the potential's cell as it was.", "The energies of the metals with a U, and of O₂, F₂ and Cl₂, each have a shift that is fitted to measured formation enthalpies.", "The states at the Fermi level are averaged over about 0.1 eV.", "The formation energy is relative to fcc Sr (ferromagnetic in r²SCAN, unlike the real metal; the moments lower that metal by about 8 meV per Sr atom), Fe's fitted energy, grey Sn and O₂'s fitted energy.", "r²SCAN+U can choose the wrong magnetic order, or give one to a crystal that really has none."], "caution": "Some of these results are doubtful; see the notes after them.", "structure": {"cell": {"a": 7.924}, "sites": [["Sr", "8c", 0.25, 0.25, 0.25], ["Fe", "4a", 0, 0, 0], ["Sn", "4b", 0.5, 0.5, 0.5], ["O", "24e", 0.2439, 0, 0]], "relaxed_in": "r²SCAN+U (U = 2.5 eV on Fe)", "before_relaxation": {"source": "a calculated one from the Alexandria database", "space_group": "Fm-3m", "cell": {"a": 8.058}, "sites": [["Sr", "8c", 0.25, 0.25, 0.25], ["Fe", "4a", 0, 0, 0], ["Sn", "4b", 0.5, 0.5, 0.5], ["O", "24e", 0.2452, 0, 0]]}}, "values": {"formation_energy_eV_per_atom": -2.343, "energy_above_hull_meV_per_atom": 61, "band_gap_eV": 0.0, "states_at_fermi_level_per_eV_per_atom": 0.15, "unenhanced_sommerfeld_coefficient_mJ_per_K2_per_mol_of_atoms": 0.35, "density_g_per_cm3": 5.95, "volume_Å3_per_atom": 12.44, "magnetic_order": "ferromagnetic", "kind_of_order_is_decided_in_this_method": true, "net_moment_μB_per_formula_unit": 4.0, "formation_energy_with_spin_orbit_eV_per_atom": -2.341, "band_gap_with_spin_orbit_eV": 0.0, "states_at_fermi_level_with_spin_orbit_per_eV_per_atom": 0.15, "dimensions_of_bonding": 3, "is_polar": false, "nearest_neighbours_Å": {"Fe–O": 1.93, "Sn–O": 2.03, "Sr–O": 2.8}, "neighbours": {"Sr": "12 O at 2.80 Å [SrO₁₂ cuboctahedron]", "Fe": "6 O at 1.93 Å [FeO₆ octahedron]", "Sn": "6 O at 2.03 Å [SnO₆ octahedron]", "O": "1 Fe at 1.93 Å, 1 Sn at 2.03 Å (Fe–O–Sn 180°) and 4 Sr at 2.80 Å"}, "shortest_distances_of_other_pairs_Å": {"Sr–Fe": 3.43, "Sr–Sn": 3.43, "Sr–Sr": 3.96, "Fe–Sn": 3.96}, "lowest_mixture_of_other_formulas": [{"formula": "SrFeO3", "space_group": "Pm-3m", "share_of_atoms": 0.5, "formation_energy_eV_per_atom": -2.236, "structure_is_from": "the Materials Project"}, {"formula": "SrSnO3", "space_group": "Pnma", "share_of_atoms": 0.5, "formation_energy_eV_per_atom": -2.571, "structure_is_from": "the Materials Project"}], "energy_above_that_mixture_meV_per_atom": 61}, "notes_on_the_results": {"notes": ["Through its 12 O, Sr shares faces with 6 Sr, 4 Fe and 4 Sn, and corners with 12 Sr. Through its 6 O, Fe shares faces with 8 Sr, and corners with 6 Sn. Through its 6 O, Sn shares faces with 8 Sr, and corners with 6 Fe.", "Another structure of this formula, one from the Materials Project in space group Cmmm, lies 20 meV per atom below the crystal. That structure has a formation energy of −2.362 eV per atom and 12.5 Å³ per atom, and is listed with 20 atoms in its primitive cell. On its own mesh of k-points, that structure's gap is zero in r²SCAN+U (a full calculation may find another magnetic order, and a gap that differs by about 1 eV).", "The Fe ions lie on a symmetry axis and, by a rough count from the net moment, may have their d level partly filled, and no run started from a Jahn–Teller distortion that alternates from ion to ion. So r²SCAN+U could have missed a gap that needs such a distortion, or an order of the orbitals or charges.", "Occupations of the d shells' natural orbitals, out of 1 for each spin, with U = 2.5 eV on Fe: Fe, majority 1.00 × 3, 0.88 × 2 and minority 0.29 × 2, 0.14 × 3.", "The electrons with a U may settle in several states, and this is the lowest that a search found in this cell.", "Its electrons could fill whole bands, but these overlap the next by at least 0.96 eV.", "The crystal comes out as a metal with its U, which suits insulators: a U favours moments, and an order of charges or orbitals that would open a gap can be missed."]}, "run_times": {"relaxation_and_ground_state": ["The learned potential PET-OMat, first guess at the structure, which DFT may not use (10 atoms): 6 s on 4 vCPUs (AMD EPYC).", "r²SCAN+U single point, 19 runs (spin-polarised): from 5 s (10 atoms, 4×4×4 k-mesh, light settings) to 16 s (20 atoms, 108 k-points, light settings) on 4 vCPUs (AMD EPYC), summing to 2.9 min.", "r²SCAN+U single point, 3 runs (spin-polarised): from 12 s (40 atoms, 64 k-points, light settings) to 26 s (40 atoms, 196 k-points) on 16 vCPUs (AMD EPYC), summing to 55 s.", "r²SCAN+U search for the lowest filling of the orbitals, 2 runs (10 atoms, 3×3×3 k-mesh, spin-polarised, light settings): 4 s each on 4 vCPUs (AMD EPYC).", "r²SCAN+U relaxation, 3 runs (spin-polarised, 5 steps): from 12 s (10 atoms, 7×7×7 k-mesh) to 33 s (40 atoms, 100 k-points) on 16 vCPUs (AMD EPYC), summing to 61 s.", "r²SCAN+U single point (10 atoms, 5×5×5 k-mesh, light settings): 4 s on 4 vCPUs (AMD EPYC).", "r²SCAN+U single point with band energies (10 atoms, 9×9×9 k-mesh, bands at 72 k-points, spin-polarised): 13 s on 16 vCPUs (AMD EPYC).", "r²SCAN+U single point with band energies (10 atoms, 9×9×9 k-mesh, bands at 5 k-points, spin-polarised): 12 s on 4 vCPUs (AMD EPYC).", "r²SCAN+U single point with density of states (10 atoms, 5×5×5 k-mesh, 10×10×10 k-mesh for the density of states, spin-polarised): 14 s on 4 vCPUs (AMD EPYC).", "r²SCAN+U+SOC single point with density of states (10 atoms, 5×5×5 k-mesh, 10×10×10 k-mesh for the density of states): 49 s on 16 vCPUs (AMD EPYC).", "Together these used 62 vCPU-minutes."]}}